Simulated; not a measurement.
{"formula": "Sr8AuGa2", "space_group": "C2/m", "property": "Bader charges", "method": {"name": "r²SCAN, with Bader's analysis of the density", "program": "our DFT code", "known_error": "In our tests on over 100 crystals, our DFT code's and VASP's mean charges of an element differed by 0.01 e in the median, and by about 0.3 e at most, in perchlorates, where our DFT code's match a calculation with all the electrons."}, "notes": ["Sites are numbered by element in the order of the structure's list, and are given only where an element's atoms differ by 0.05 e or more.", "A Bader charge is not an oxidation state: in a salt it's usually smaller, and in an alloy it also counts how the atoms share the space.", "Our own script averages the atoms' charges, and gives any maximum of the density on a bond between two like atoms of a non-metal or metalloid to those atoms.", "Electrons between the atoms, as in an electride, count as an atom's unless the density has a maximum there.", "The values leave out spin–orbit coupling."], "values": {"mean_charges_e": {"Sr": 1.05, "Au": -2.87, "Ga": -2.78}, "charges_of_unlike_sites_e": {"Sr1": 0.94, "Sr2": 1.15, "Sr3": 1.06, "Sr4": 1.06}, "mean_basin_volumes_Å3": {"Sr": 28.1, "Au": 67.0, "Ga": 62.8}}, "structure": {"cell": {"a": 20.302, "b": 5.553, "c": 7.707, "beta": 106.22}, "sites": [["Sr", "4i", 0.0946, 0, 0.4327], ["Sr", "4i", 0.165, 0, 0.9629], ["Sr", "4i", 0.2891, 0, 0.6804], ["Sr", "4i", 0.4639, 0, 0.1988], ["Au", "2a", 0, 0, 0], ["Ga", "4i", 0.3136, 0, 0.2849]], "relaxed_in": "r²SCAN", "starting_structure": "a calculated one from the Alexandria database"}, "ground_state": {"method": "r²SCAN", "program": "our DFT code", "energy_above_hull_meV_per_atom": 45, "magnetic_order": "none"}, "run_times": {"this_property": ["Our DFT code, r²SCAN single point with Bader charges (11 atoms, 243 k-points): 19 s on 16 vCPUs (AMD EPYC)."]}}